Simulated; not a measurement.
{"material": "amorphous Sb₄₈Ge₅Se₄₇", "nominal_atomic_percent": {"Ge": 5.0, "Sb": 48.0, "Se": 47.0}, "how_its_cells_were_made": "A learned potential (a NEP) cooled 6 melts of about 100 atoms (starting temperature 1200 K) at 0.7 to 2.1 K/ps, under 0.3 GPa, and another, PET-MAD, annealed them. VASP, in r²SCAN+rVV10 without spin, then relaxed each glass's atoms and volume at 0 K. The melts were cooled under a load, which was chosen to bring six trial glasses near their measured densities. So fast a quench leaves more disorder than a real glass has, and the composition may really crystallise or unmix.", "cell": "Number 5 of 6. One cell's values scatter about the glass's.", "atoms_in_the_cell": {"Ge": 5, "Sb": 48, "Se": 47}, "structure": {"method": "A learned potential's quench, last relaxed in r²SCAN+rVV10 by our DFT code.", "cubic_cell_side_angstrom": 14.52, "positions_angstrom": {"Ge": [[2.01, 13.26, 12.92], [7.11, 9.94, 9.53], [7.29, 9.4, 3.19], [4.05, 6.88, 10.99], [2.41, 9.72, 8.71]], "Sb": [[9.02, 5.7, 1.46], [2.15, 2.39, 7.47], [10.85, 13.32, 10.18], [1.93, 12.82, 7.38], [1.73, 1.79, 1.59], [12.8, 0.4, 6.65], [2.84, 5.38, 3.26], [10.42, 2.38, 8.01], [11.2, 4.93, 6.95], [5.75, 13.17, 14.12], [7.28, 5.17, 6.79], [7.91, 3.42, 9.04], [6.23, 1.14, 8.44], [6.2, 11.73, 6.66], [13.87, 11.14, 12.52], [0.98, 0.4, 5.64], [9.19, 4.06, 4.92], [0.64, 7.62, 6.33], [4.32, 0.42, 10.97], [4.71, 1.8, 6.07], [12.83, 10.54, 7.96], [11.6, 1.99, 3.82], [12.89, 6.82, 10.1], [9.17, 8.27, 7.1], [0.39, 10.78, 5.96], [13.87, 0.52, 2.64], [13.06, 5.09, 13.66], [3.15, 3.86, 13.18], [12.42, 1.38, 0.26], [11.46, 9.34, 3.48], [9.79, 6.95, 12.33], [3.59, 10.17, 3.5], [13.09, 11.81, 3.9], [11.03, 10.21, 0.71], [7.34, 2.76, 12.83], [13.5, 14.16, 9.36], [13.56, 6.22, 2.66], [1.37, 4.9, 5.69], [6.69, 6.72, 10.55], [8.09, 13.93, 7.09], [6.12, 0.43, 1.85], [1.71, 12.05, 2.06], [9.72, 14.24, 3.4], [12.41, 2.32, 10.15], [5.33, 6.88, 1.94], [9.54, 13.55, 14.01], [1.31, 4.09, 10.86], [5.63, 3.03, 0.68]], "Se": [[9.16, 10.4, 4.28], [3.12, 14.18, 2.54], [4.9, 4.43, 6.15], [2.92, 12.56, 10.9], [14.13, 2.68, 13.26], [11.18, 4.69, 11.85], [9.78, 6.3, 8.78], [11.4, 3.48, 1.6], [7.67, 8.22, 1.11], [3.37, 9.13, 10.87], [13.6, 4.49, 4.59], [3.38, 2.83, 3.33], [9.31, 10.32, 8.68], [7.12, 4.13, 2.6], [11.33, 11.4, 11.95], [5.89, 11.35, 2.98], [4.04, 12.96, 5.82], [11.07, 7.32, 0.02], [7.9, 11.7, 0.1], [13.59, 10.03, 0.35], [1.06, 5.04, 1.4], [9.96, 6.34, 3.79], [2.55, 11.36, 14.23], [6.01, 7.74, 4.34], [7.97, 1.01, 5.07], [10.73, 0.96, 11.64], [11.47, 12.81, 5.72], [0.53, 8.09, 3.68], [11.82, 8.59, 6.61], [7.07, 0.05, 12.34], [6.26, 8.21, 8.2], [3.29, 0.68, 13.47], [0.13, 6.54, 12.11], [7.57, 5.85, 13.17], [3.1, 8.11, 6.93], [5.89, 11.95, 9.26], [13.78, 5.03, 8.58], [5.15, 3.33, 11.46], [14.47, 9.09, 9.47], [2.01, 1.45, 10.0], [14.2, 13.73, 12.99], [11.41, 12.89, 1.25], [8.67, 0.96, 1.23], [7.11, 9.04, 11.72], [3.58, 8.72, 1.35], [2.93, 5.49, 9.4], [3.63, 6.4, 13.29]]}}, "density": {"method": "The volume that VASP's r²SCAN+rVV10 gave after the learned potential's quench.", "known_error": "It was about 4% under the measured density in 32 chalcogenide glasses and films.", "g_per_cm3": 5.38}, "thermal_conductivity": {"method": "Calculated by the harmonic theory of Allen and Feldman, in r²SCAN+rVV10 without spin, by our plane-wave PAW DFT code. That relaxed the cell's atoms again at its volume, to 0.003 eV/Å, and found its force constants by perturbation theory, at 300 eV and Γ. They were interpolated to 4×4×4 wavevectors, with the long-ranged forces of the Born charges. A mode's diffusivity sums its couplings to the others by the heat flux, and we gave that sum's delta function a Gaussian's standard deviation of 0.33 meV, which is four spacings of the lower half of the modes. The modes have Bose–Einstein statistics, and the structure is frozen at every temperature. Anharmonicity, the long free paths of sound waves, any electrons' heat and a film's interfaces are left out.", "known_error": "It usually reads low, and it failed its check on changes. For about 35 chalcogenide glasses and films at room temperature, it gave a median of about 0.75 of the measured value, and 0.6 to 1.15 for eight in ten. Most bulk selenides read about 0.7, as did Ge₂Sb₂Te₅, the best-measured film, while one laboratory's films and two Te-rich glasses mostly read high. It followed the changes among bulk Ge–Ga–Se glasses, but among like tellurides it did worse than assuming none. Other temperatures are unchecked, and many such glasses soften or crystallise below 600 K.", "at_300_k_w_per_m_k": 0.164, "along_x_y_and_z_at_300_k_w_per_m_k": [0.179, 0.16, 0.153], "by_temperature_w_per_m_k": {"100 K": 0.15, "150 K": 0.158, "200 K": 0.162, "250 K": 0.163, "300 K": 0.164, "400 K": 0.165, "500 K": 0.165, "600 K": 0.166}}, "dielectric_response": {"method": "Perturbation theory in r²SCAN+rVV10 by our DFT code, on one shifted k-point, with the ions' part from the harmonic modes at Γ. One soft mode can dominate that part in a cell.", "known_error": "These weren't checked against measurements, and defect levels in a quenched cell's gap can inflate them. In 99 chalcogenide cells the electronic constant was a median 6% above that of a method in VASP, and the static one 9%. In this cell, the program warned that the k-points may be too few for this response.", "electronic_dielectric_constant": 14.9, "static_dielectric_constant": 28.8, "mean_born_charges_e": {"Ge": 2.53, "Sb": 1.94, "Se": -2.25}}, "notes_on_the_results": {"remarks": ["1 of the 6 melts showed Bragg peaks at first, and ended amorphous only when cooled again, faster."]}, "run_times": ["r²SCAN+rVV10 relaxation, perturbation theory with a field and Allen–Feldman sums in our DFT code (100 atoms): 1,236 s on 16 vCPUs (AMD EPYC)."]}